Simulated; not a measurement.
{"formula": "LaMg4Rh2", "space_group": "P4_2/mnm", "property": "relaxed structure and formation energy", "method": {"name": "r²SCAN", "program": "dft", "known_error": "On alloys and other crystals with few anions or none in our tests, it missed measured formation enthalpies by 0.05 eV per atom and volumes by 1.5% on average. Its competing phases and elements may have used any of our builds. Put on one zero, their energies agreed within 0.13 meV per atom in nine of ten, but about one magnetic run in fifty ended in another state."}, "notes": ["A learned potential took the relaxation's first steps, and DFT finished it. No distortion of lower symmetry was looked for, except any that an order of spins or orbitals brings, so the crystal may be unstable against one.", "The hull is built from a list of measured and predicted phases of these elements, in the same method. Most of those were relaxed by a learned potential and then loosely by DFT, which in a few left the potential's cell as it was.", "In our tests the cohesive energies of 22 transition metals missed by 0.4 eV per atom on average, and a compound carries its elements' errors in proportion.", "The states at the Fermi level are averaged over about 0.1 eV.", "The formation energy is relative to double hcp La, hcp Mg and fcc Rh.", "Our list of phases has no other structure of this formula, so none was compared."], "values": {"formation_energy_eV_per_atom": -0.447, "energy_above_hull_meV_per_atom": 16, "cohesive_energy_eV_per_atom": 3.54, "band_gap_eV": 0.0, "states_at_fermi_level_per_eV_per_atom": 0.36, "unenhanced_sommerfeld_coefficient_mJ_per_K2_per_mol_of_atoms": 0.85, "density_g_per_cm3": 5.11, "volume_Å3_per_atom": 20.5, "magnetic_order": "none", "dimensions_of_bonding": 3, "is_polar": false, "nearest_neighbours_Å": {"Mg–Rh": 2.71, "La–Rh": 2.93}, "neighbours": {"La": "4 Rh at 2.93 Å, 12 Mg (8 at 3.61 and 4 at 3.65 Å) and 2 La at 3.95 Å [2 more Rh at 3.86 Å]", "Mg": "3 Rh (2 at 2.71 and 1 at 2.76 Å), 6 Mg (1 at 2.85, 4 at 3.03 and 1 at 3.25 Å) and 3 La (2 at 3.61 and 1 at 3.65 Å)", "Rh": "6 Mg (4 at 2.71 and 2 at 2.76 Å) and 2 La at 2.93 Å"}, "shortest_distances_of_other_pairs_Å": {"Rh–Rh": 3.95}, "lowest_mixture_of_other_formulas": [{"formula": "LaMgRh", "space_group": "Pnma", "share_of_atoms": 0.429, "formation_energy_eV_per_atom": -0.62, "structure_is_from": "the Materials Project"}, {"formula": "Mg2Rh", "space_group": "I4/mmm", "share_of_atoms": 0.329, "formation_energy_eV_per_atom": -0.429, "structure_is_from": "the Materials Project"}, {"formula": "Mg44Rh7", "space_group": "F-43m", "share_of_atoms": 0.243, "formation_energy_eV_per_atom": -0.228, "structure_is_from": "the Materials Project"}], "energy_above_that_mixture_meV_per_atom": 16}, "structure": {"cell": {"a": 8.523, "c": 3.95}, "sites": [["La", "2a", 0, 0, 0], ["Mg", "8i", 0.1609, 0.6026, 0], ["Rh", "4f", 0.32, 0.32, 0]], "relaxed_in": "r²SCAN", "before_relaxation": {"source": "a calculated one from the Alexandria database", "space_group": "P4_2/mnm", "cell": {"a": 8.43, "c": 4.085}, "sites": [["La", "2a", 0, 0, 0], ["Mg", "8i", 0.1616, 0.5996, 0], ["Rh", "4f", 0.3111, 0.3111, 0]]}}, "notes_on_the_results": {"notes": ["No lower state came from starting with parallel or opposed spins."]}, "run_times": {"relaxation_and_ground_state": ["The learned potential PET-MAD, first guess at the structure, which DFT may not use (14 atoms): 12 s on 4 vCPUs (Intel Xeon).", "r²SCAN single point, 9 runs (14 atoms): from 11 s (108 k-points, light settings) to 47 s (108 k-points, spin-polarised, light settings) on 4 vCPUs (AMD EPYC), summing to 3.8 min.", "r²SCAN single point, 3 runs (28 atoms, spin-polarised, light settings): from 12 s (54 k-points) to 16 s (81 k-points) on 16 vCPUs (AMD EPYC), summing to 43 s.", "r²SCAN relaxation (14 atoms, 160 k-points, 7 steps): 15 s on 16 vCPUs (AMD EPYC).", "r²SCAN single point with band energies (14 atoms, 160 k-points, bands at 103 k-points): 13 s on 16 vCPUs (AMD EPYC).", "Together these used 35 vCPU-minutes."]}}